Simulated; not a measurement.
{"material": "amorphous Sn₃₆Zr₂₆Mg₂₀Ga₁₈ oxide", "family": "amorphous oxide semiconductors", "design": {"base": "Sn", "second": "Zr", "second_percent": 26, "third": "Mg", "third_percent": 20, "fourth": "Ga", "fourth_percent": 18}, "nominal_atomic_percent": {"Ga": 6.64, "Mg": 7.38, "O": 63.1, "Sn": 13.28, "Zr": 9.59}, "method": "One cell of this glass, which learned potentials quenched from the melt and DFT then relaxed. One cell's values scatter about the glass's. Springs kept the hot anions from pairing. So fast a quench leaves more disorder than a real glass has, and the composition may really crystallise or unmix. VASP then calculated the cells in r²SCAN+rVV10 at one k-point, without spin. A cell counts as relaxed if no force is over 0.15 eV/Å. A learned potential proposes how the ions follow a strain or a field, and directions in which it slides are pinned. That can leave one cell's modulus a fifth too high. The moduli are Voigt's averages, an upper bound. Neighbours are counted within 1.32 times the cation's usual distance to its three nearest anions, and their means are over the cations. The mean bond length averages each kind of bond's median. The formation energy is from the elements' crystals and molecules, whose runs had their own cutoff and k-meshes, with no correction. The electrons' responses are plain r²SCAN's. The spectrum is of independent electrons on a finer mesh, with the empty bands raised by HSE06's shift. Tauc's line is fitted where α is 30,000 to 200,000 per cm, and no gap is given where it ends well below the cells' lowest transitions. The index is at 633 nm, from ε∞ in a finite field, with that spectrum's dispersion.", "check_against_measurements": {"summary": "Against measurements on dense films and bulk glasses of oxides and oxynitrides, this method's mean error, and its root-mean-square error in a change, were: density 1% low and 5% (45 cases); Young's modulus 18% low and 21% (29 cases); index 1% high and 3% (34 cases); dielectric constant κ 3% low and 37% (76 cases); Tauc gap 13% low and 23% (31 cases, and 1 with no value). Over amorphous materials of all sorts, they were 1% high and 2% for 50 bond lengths, and 1% high and 13% for 53 coordination numbers. No formation energy or thermal conductivity was compared.", "properties": {"density": {"bar": "met", "least_change_taken_as_resolved": "12%"}, "Young's modulus": {"bar": "missed, with an error in a change of 21% (23% among films), against a bar of 11% and 64% for predicting no change", "least_change_taken_as_resolved": "26%"}, "refractive index": {"bar": "missed, with an error in a change of 4.1% among films, against a bar of 3.5% and 19% for predicting no change", "least_change_taken_as_resolved": "7%"}, "dielectric constant κ": {"bar": "missed, with an error in a change of 37% (45% among films), against a bar of 15% and 90% for predicting no change", "least_change_taken_as_resolved": "57%"}, "mean bond length": {"bar": "missed, with an error in a change of 2.7% among films, against a bar of 2% and 22% for predicting no change", "least_change_taken_as_resolved": "4%"}, "mean coordination number": {"bar": "missed, with an error in a change of 13% (15% among films), against a bar of 10% and 69% for predicting no change", "least_change_taken_as_resolved": "17%"}}}, "atoms_in_the_cell": {"Ga": 6, "Mg": 7, "O": 62, "Sn": 13, "Zr": 10}, "density_g_per_cm3": 5.399, "youngs_modulus_gpa": 120.351, "mean_coordination": 5.611, "mean_bond_length_angstrom": 2.052, "formation_energy_ev_per_atom": -2.531, "static_dielectric_constant": 14.968, "refractive_index": 1.984, "bulk_modulus_gpa": 113.136, "shear_modulus_gpa": 45.494, "electronic_dielectric_constant": 3.808, "hse06_gap_between_levels_at_gamma_ev": 3.592, "failures": [], "structure_from_the_learned_potential": {"cubic_cell_side_angstrom": 10.775, "positions_angstrom": {"Ga": [[0.337, 9.293, 8.096], [9.426, 4.748, 7.763], [2.507, 7.671, 6.655], [1.908, 0.213, 1.316], [6.481, 4.902, 8.936], [7.095, 3.433, 5.84]], "Mg": [[8.136, 1.12, 3.745], [4.158, 9.047, 1.582], [10.396, 6.709, 2.689], [5.138, 5.913, 5.706], [2.107, 1.536, 7.511], [7.58, 2.207, 8.306], [4.98, 0.853, 6.343]], "O": [[1.947, 1.787, 2.46], [3.994, 7.087, 1.742], [0.782, 8.455, 6.517], [6.935, 8.31, 8.7], [4.93, 9.222, 10.212], [3.097, 0.831, 0.011], [10.024, 6.53, 0.372], [6.071, 3.145, 9.374], [10.575, 4.012, 6.546], [8.518, 3.14, 4.685], [3.638, 4.621, 2.532], [8.283, 10.059, 2.946], [1.368, 2.436, 9.128], [2.818, 10.21, 2.754], [5.895, 7.225, 4.486], [10.773, 3.175, 0.677], [5.056, 3.281, 1.026], [3.394, 3.88, 9.884], [8.265, 0.632, 0.487], [2.85, 8.005, 4.578], [5.789, 0.94, 0.035], [1.215, 1.072, 5.722], [6.096, 4.365, 4.494], [5.314, 6.119, 10.111], [0.558, 6.312, 4.647], [4.413, 7.754, 6.561], [0.192, 8.189, 9.565], [3.985, 0.936, 8.279], [6.475, 1.962, 6.587], [4.129, 2.04, 4.503], [6.217, 9.927, 5.734], [9.286, 9.273, 8.066], [3.577, 10.464, 5.581], [7.613, 4.233, 1.501], [8.622, 8.561, 5.398], [8.332, 8.867, 0.162], [0.012, 8.6, 1.9], [9.666, 1.77, 7.838], [8.022, 5.669, 9.696], [0.994, 3.343, 4.424], [1.816, 6.026, 7.304], [8.642, 5.801, 5.216], [1.431, 10.653, 8.498], [8.508, 2.885, 10.111], [3.342, 5.377, 5.005], [5.581, 5.765, 7.601], [9.553, 6.586, 7.683], [1.433, 6.342, 2.062], [8.826, 0.604, 5.568], [10.045, 1.506, 3.404], [3.101, 8.269, 8.52], [7.745, 4.096, 7.492], [2.239, 6.028, 10.298], [2.463, 3.494, 7.094], [0.204, 0.367, 0.501], [8.356, 6.913, 2.81], [5.54, 9.302, 3.013], [2.388, 9.173, 0.398], [9.911, 4.698, 2.575], [6.628, 2.009, 2.777], [7.191, 0.269, 8.462], [10.472, 4.411, 9.264]], "Sn": [[1.582, 4.72, 5.723], [2.934, 6.434, 3.341], [4.956, 3.177, 3.122], [2.551, 0.805, 4.217], [4.39, 2.161, 9.966], [4.658, 8.919, 4.825], [9.507, 10.043, 1.397], [9.999, 7.192, 5.854], [3.148, 10.064, 9.44], [0.311, 2.967, 2.613], [1.143, 7.546, 0.424], [7.041, 2.375, 0.784], [5.069, 7.517, 8.571]], "Zr": [[8.089, 4.953, 3.565], [3.927, 5.342, 0.546], [9.304, 4.659, 0.361], [10.4, 1.893, 9.764], [1.762, 4.459, 8.807], [6.854, 10.076, 10.109], [7.373, 8.385, 3.704], [7.943, 10.121, 6.757], [10.218, 2.105, 5.669], [8.926, 7.539, 9.464]]}}, "structure_relaxed_by_dft": {"cubic_cell_side_angstrom": 10.747, "positions_angstrom": {"Ga": [[0.318, 9.296, 8.099], [9.322, 4.847, 7.754], [2.513, 7.647, 6.674], [1.881, 0.156, 1.348], [6.426, 4.858, 8.907], [7.169, 3.346, 5.766]], "Mg": [[8.066, 1.132, 3.757], [4.2, 9.05, 1.602], [10.35, 6.786, 2.647], [5.151, 5.868, 5.673], [2.229, 1.499, 7.49], [7.48, 2.161, 8.292], [5.241, 0.569, 6.752]], "O": [[1.741, 1.66, 2.545], [3.982, 7.093, 1.732], [0.786, 8.438, 6.529], [6.903, 8.238, 8.793], [4.926, 9.226, 10.273], [3.083, 0.846, 0.076], [9.935, 6.583, 0.446], [5.905, 3.104, 9.109], [10.641, 4.021, 6.735], [8.658, 3.058, 4.645], [3.588, 4.626, 2.49], [8.104, 10.042, 2.895], [1.172, 2.396, 8.936], [2.888, 10.192, 2.794], [5.849, 7.174, 4.437], [0.025, 3.186, 0.61], [5.101, 3.331, 0.97], [3.218, 3.802, 9.927], [8.31, 0.66, 0.256], [2.834, 8.027, 4.623], [5.823, 0.968, 0.054], [1.254, 1.067, 5.744], [6.158, 4.33, 4.481], [5.236, 6.042, 10.057], [0.613, 6.26, 4.636], [4.431, 7.777, 6.568], [0.165, 8.175, 9.54], [4.013, 0.906, 8.351], [6.725, 1.716, 6.334], [3.973, 2.243, 4.407], [6.391, 9.761, 5.69], [9.22, 9.394, 8.136], [3.757, 10.55, 5.638], [7.631, 4.193, 1.566], [8.718, 8.578, 5.409], [8.328, 8.91, 0.2], [0.005, 8.713, 1.914], [9.44, 1.577, 7.805], [7.97, 5.648, 9.663], [0.758, 3.275, 4.443], [1.84, 5.983, 7.256], [8.7, 5.697, 5.312], [1.524, 10.583, 8.424], [8.414, 2.934, 10.06], [3.353, 5.364, 4.958], [5.622, 5.776, 7.543], [9.49, 6.676, 7.682], [1.416, 6.412, 2.064], [9.116, 0.54, 5.333], [9.618, 1.388, 2.584], [3.12, 8.219, 8.557], [7.72, 4.01, 7.439], [2.146, 6.025, 10.246], [2.521, 3.454, 7.046], [0.247, 0.327, 0.353], [8.369, 6.903, 2.935], [5.524, 9.306, 3.055], [2.385, 9.155, 0.44], [9.93, 4.711, 2.541], [6.558, 1.986, 2.796], [6.875, 0.203, 8.287], [10.387, 4.536, 9.269]], "Sn": [[1.617, 4.645, 5.671], [2.92, 6.478, 3.34], [4.954, 3.234, 3.067], [2.625, 0.81, 4.255], [4.372, 2.178, 10.022], [4.662, 8.916, 4.839], [9.476, 10.214, 1.474], [10.032, 7.159, 5.842], [3.158, 10.031, 9.475], [0.163, 2.883, 2.581], [1.106, 7.576, 0.425], [7.105, 2.33, 0.855], [5.063, 7.467, 8.557]], "Zr": [[8.136, 4.963, 3.578], [3.804, 5.348, 0.524], [9.291, 4.68, 0.353], [10.283, 1.824, 9.807], [1.657, 4.423, 8.737], [6.836, 10.043, 10.052], [7.352, 8.415, 3.807], [8.095, 10.265, 6.678], [10.244, 2.106, 5.897], [8.86, 7.56, 9.504]]}}, "run_times": ["melt and quench on the learned potential PET-MAD-S 1.6 (with VASP's single points, to correct its pressure), 6 runs (97 to 105 atoms): 2,832 to 5,718 s each on 16 vCPUs (AMD EPYC, Intel Xeon).", "r²SCAN+rVV10 relaxation in VASP, 6 runs (97 to 105 atoms): 476 to 1,902 s each on 16 vCPUs (AMD EPYC, Intel Xeon).", "r²SCAN response to a field in VASP, 4 runs (97 to 100 atoms): 1,462 to 1,931 s each on 16 vCPUs (AMD EPYC, Intel Xeon).", "r²SCAN+rVV10 force constants in VASP, 4 runs (97 to 100 atoms): 1,384 to 1,538 s each on 16 vCPUs (AMD EPYC, Intel Xeon).", "r²SCAN+rVV10 elastic constants in VASP, 6 runs (97 to 105 atoms): 1,782 to 2,848 s each on 16 vCPUs (AMD EPYC, Intel Xeon).", "HSE06 levels in VASP, 4 runs (97 to 100 atoms): 190 to 354 s each on 16 vCPUs (AMD EPYC, Intel Xeon).", "r²SCAN optical spectrum in VASP, 4 runs (97 to 100 atoms): 1,316 to 2,202 s each on 16 vCPUs (AMD EPYC, Intel Xeon)."]}